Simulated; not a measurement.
{"formula": "IrSbP", "space_group": "P2_1/c", "property": "point defect", "of": {"defect": "N on P's site"}, "method": {"name": "r²SCAN supercell at one k-point, searched from several starting structures in PBEsol, corrected for its size, and set against HSE06's band edges", "program": "VASP 6.6.1, with our DFT code for the band edges and the permittivity, and pydefect 0.10.1 for the correction"}, "notes": ["Charges from +2 to −2 were calculated, in a supercell of 72 atoms whose images lie 11.7 Å apart. There, at one mean-value k-point, away from Γ, VASP relaxed 15 defect structures with PBEsol, and then, with r²SCAN, the best at each charge that the defect held. A relaxation stops, often at its first step in the second functional, once it is predicted to gain under 4 meV more in the first or 8 meV in the second, and that gain is counted. One that runs out of steps may have up to 50 meV left. The size correction (after Kumagai and Oba) uses a static permittivity of 24 to 25 by axis.", "N₂ is taken as no richer than at 1000 K and 1 bar, and all else is at 0 K."], "caution": "Some of these results are doubtful; see the notes after them.", "values": {"host_band_gap_eV": 1.46, "stable_charges": [0], "transition_levels": [], "formation_energy_with_fermi_level_at_valence_band_top_eV": {"0": 2.96, "-2": 5.98}, "formation_energy_with_fermi_level_in_mid_gap_eV": 2.96, "growth_for_these_energies": {"favours_the_defect": "most", "chemical_potentials_from_elements_at_0_K_eV": {"N": -1.03, "P": -1.23}, "in_equilibrium_with": ["N₂ gas at 1000 K and 1 bar", "solid IrSb₂ from the Materials Project", "solid Ir₂P from the Materials Project"]}}, "structure": {"cell": {"a": 6.246, "b": 6.19, "c": 6.265, "beta": 112.44}, "sites": [["Ir", "4e", 0.2058, 0.0168, 0.2018], ["Sb", "4e", 0.3434, 0.623, 0.1372], ["P", "4e", 0.1487, 0.136, 0.8254]], "relaxed_in": "r²SCAN", "starting_structure": "a calculated one from the Alexandria database"}, "ground_state": {"method": "r²SCAN", "program": "our DFT code", "energy_above_hull_meV_per_atom": 0, "magnetic_order": "none"}, "notes_on_the_results": {"notes": ["Aligned by the mean electrostatic potential, HSE06's valence-band top lies 0.22 eV below r²SCAN's, and its conduction-band bottom 0.14 eV above r²SCAN's, whose gap is 1.10 eV with the supercell's settings. These values leave out spin–orbit coupling, which narrows the ground state's gap by 0.05 eV. Unless it is said below, a deep level stays put while those edges move, so its depth changes by that edge's shift.", "The defect is neutral at every Fermi level, with no level in the gap. No negative state was found to be stable in the gap (though the crossing (0/−2) lies only 0.05 eV inside the conduction band).", "At a charge of 0, it has 3 Ir at 2.16 to 2.45 Å and 1 Sb at 2.24 Å, where P had 3 Ir at 2.36 Å and 1 Sb at 2.56 Å.", "These further numbers aren't settled. A state at a charge of −1 isn't counted, since some of the charge is in a band. If it is counted, then by r²SCAN's own states, at 0, −1 and −2, (0/−1) lies 0.01 eV below the conduction-band bottom. A carrier in a wide orbital is counted from its band edge there, and moves with it from r²SCAN to HSE06. The energy of so spread an electron depends on the cell. At its one k-point, the perfect crystal's lowest empty level lies 0.03 eV above the conduction-band bottom.", "At a charge of −2, where it isn't stable, the last carriers may be the band's own, which only so small a cell holds near the defect. An electron that might trap itself beside it wasn't sought. Only the nearest neighbours are listed, so longer bonds may be left out.", "The remaining notes are on the crystal's structure and ground state.", "Without spin–orbit coupling, a narrow gap in r²SCAN of a compound of Sb, Te, Hg or Tl can be too wide as well as too narrow."], "on_the_method": {"known_error": "This sort of defect wasn't checked systematically, but donors' levels deeper than 0.1 eV were 0.4 eV from measured ones on average, and anion vacancies' 0.6 eV; formation energies were 0.5 eV off for Schottky and Frenkel pairs, nearly all in halides, and a like calculation of neutral oxygen vacancies was 0.8 eV off."}}, "run_times": {"this_property": ["Our DFT code, r²SCAN single point (12 atoms, 48 k-points): 11 s on 4 vCPUs (Intel Xeon).", "Our DFT code, HSE06 single point with band energies (12 atoms, 72 k-points, bands at 7 k-points): 3.3 min on 16 vCPUs (AMD EPYC).", "Our DFT code, r²SCAN single point with band energies (12 atoms, 96 k-points, bands at 4 k-points): 18 s on 4 vCPUs (AMD EPYC).", "Our DFT code, r²SCAN DFPT Γ-point phonons, permittivity and Born charges with their ground state (12 atoms, 5×5×5 k-mesh, further k-points of its own for the field's response): 1.9 min on 16 vCPUs (AMD EPYC).", "pydefect, finite-size charge corrections, 14 runs: 2 to 3 s each on 4 vCPUs (AMD EPYC), summing to 35 s.", "Its runs, timed or not, include those on the perfect crystal, and any on an element, but not those behind its hull of competing phases."]}}